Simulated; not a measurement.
{"formula": "Ti2BiS", "space_group": "R3m", "property": "electric field gradients and quadrupole couplings", "method": {"name": "r²SCAN", "program": "dft", "known_error": "In our tests on 74 crystals, 83 quadrupole couplings of various elements lay typically 10% from the measured ones, and within 25% four times in five, though small ones can be far off."}, "notes": ["The gradients are for atoms at rest. Vzz is the tensor's principal value of largest size. A coupling is the size of eQVzz/h, for the isotope's tabulated quadrupole moment Q (Stone, IAEA, INDC(NDS)-0833, 2021, and for Bi arXiv:2503.19488). A site's number counts its element's sites in the structure's order. The gradients are calculated with harder PAW data than usual, which can change the gradients at elements other than Bi by about a tenth.", "Spin–orbit coupling is left out, which can move the gradients at and beside Bi. In our tests it moved some heavy elements' by next to nothing, and Bi's in Bi₂Se₃ by over half."], "caution": "Some of these results are doubtful; see the notes after them.", "structure": {"cell": {"a": 3.605, "c": 19.785}, "sites": [["Ti", "3a", 0, 0, 0], ["Ti", "3a", 0, 0, 0.21], ["Bi", "3a", 0, 0, 0.437], ["S", "3a", 0, 0, 0.606]], "relaxed_in": "r²SCAN", "starting_structure": "a calculated one from the Alexandria database"}, "values": {"sites": {"Ti1": {"Vzz_1e21_V_per_m2": -0.16, "asymmetry": 0.0, "isotope": "49Ti", "quadrupole_coupling_size_MHz": 0.944, "highest_NQR_line_MHz": 0.202}, "Ti2": {"Vzz_1e21_V_per_m2": 0.51, "asymmetry": 0.0, "isotope": "49Ti", "quadrupole_coupling_size_MHz": 3.03, "highest_NQR_line_MHz": 0.649}, "Bi": {"Vzz_1e21_V_per_m2": -26.2, "asymmetry": 0.0, "Vzz_axis": "along c", "isotope": "209Bi", "quadrupole_coupling_size_MHz": 267, "highest_NQR_line_MHz": 44.6}, "S": {"Vzz_1e21_V_per_m2": -1.23, "asymmetry": 0.0, "isotope": "33S", "quadrupole_coupling_size_MHz": 2.07, "highest_NQR_line_MHz": 1.04}}}, "ground_state": {"method": "r²SCAN", "program": "dft", "energy_above_hull_meV_per_atom": 107, "magnetic_order": "none"}, "notes_on_the_results": {"notes": ["By Löwdin's projections, Bi's p orbital along the axis of Vzz holds 1.32 electrons, and the two across it 1.18 each on average. These counts move charge from anions to cations, so they compare only between sites with like neighbours, and to about 0.03 electron. In our tests an imbalance of under 0.2 electron followed the gradient poorly.", "At Ti1, Ti2 and S, a coarser mesh of k-points may change the gradient by up to a quarter, or by 0.04 × 10²¹ V/m² where it is small."]}, "run_times": {"this_property": ["r²SCAN single point with electric field gradients, 2 runs (4 atoms, 800 eV cutoff): 23 s (6,250 k-points) and 1.7 min (16,384 k-points) on 16 vCPUs (Intel Xeon).", "r²SCAN single point (4 atoms, 2,916 k-points): 43 s on 4 vCPUs (Intel Xeon).", "Together these used 36 vCPU-minutes."]}}